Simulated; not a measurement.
{"formula": "SrSeO4", "space_group": "Cmce", "property": "electric field gradients and quadrupole couplings", "method": {"name": "r²SCAN", "program": "dft", "known_error": "In our tests on 74 crystals, 83 quadrupole couplings of various elements lay typically 10% from the measured ones, and within 25% four times in five, though small ones can be far off."}, "notes": ["The gradients are for atoms at rest. Vzz is the tensor's principal value of largest size. A coupling is the size of eQVzz/h, for the isotope's tabulated quadrupole moment Q (Stone, IAEA, INDC(NDS)-0833, 2021). A site's number counts its element's sites in the structure's order.", "The remaining notes are on the crystal's structure and ground state.", "The gap in r²SCAN is typically 20 to 30% too narrow, by our tests."], "caution": "Some of these results are doubtful; see the notes after them.", "structure": {"cell": {"a": 7.519, "b": 14.977, "c": 6.644}, "sites": [["Sr", "8f", 0, 0.1268, 0.1165], ["Se", "8f", 0, 0.1221, 0.6157], ["O", "8f", 0, 0.039, 0.7771], ["O", "8f", 0, 0.2131, 0.7551], ["O", "16g", 0.1729, 0.1203, 0.464]], "relaxed_in": "r²SCAN", "starting_structure": "a guess, made by putting other elements into another crystal's structure, and relaxing or resizing it with learned potentials"}, "values": {"sites": {"Sr": {"Vzz_1e21_V_per_m2": -2.55, "asymmetry": 0.94, "isotope": "87Sr", "quadrupole_coupling_size_MHz": 18.8, "highest_NQR_line_MHz": 2.9}, "Se": {"Vzz_1e21_V_per_m2": -0.63, "asymmetry": 0.85}, "O1": {"Vzz_1e21_V_per_m2": 17.5, "asymmetry": 0.01, "Vzz_axis": "towards a neighbouring Se", "isotope": "17O", "quadrupole_coupling_size_MHz": 10.8, "highest_NQR_line_MHz": 3.25}, "O2": {"Vzz_1e21_V_per_m2": 16.9, "asymmetry": 0.08, "Vzz_axis": "towards a neighbouring Se", "isotope": "17O", "quadrupole_coupling_size_MHz": 10.5, "highest_NQR_line_MHz": 3.14}, "O3": {"Vzz_1e21_V_per_m2": 17.2, "asymmetry": 0.02, "Vzz_axis": "towards a neighbouring Se", "isotope": "17O", "quadrupole_coupling_size_MHz": 10.6, "highest_NQR_line_MHz": 3.19}}}, "ground_state": {"method": "r²SCAN", "program": "dft", "energy_above_hull_meV_per_atom": 21, "magnetic_order": "none"}, "notes_on_the_results": {"notes": ["By Löwdin's projections, O1's p orbital along the axis of Vzz holds 1.37 electrons, and the two across it 1.80 each on average; O2's p orbital along the axis of Vzz holds 1.37 electrons, and the two across it 1.79 each on average; O3's p orbital along the axis of Vzz holds 1.37 electrons, and the two across it 1.80 each on average. These counts move charge from anions to cations, so they compare only between sites with like neighbours, and to about 0.03 electron. In our tests such counts followed large changes of a gradient, but not always those of about 10%.", "Where the asymmetry is near 1, Vzz's sign and axis say little.", "The remaining notes are on the crystal's structure and ground state.", "The crystal lies 21 meV per atom above another structure of this formula, a measured one (COD 9014342) in space group P2_1/c."]}, "run_times": {"this_property": ["r²SCAN single point with electric field gradients (24 atoms, 120 k-points): 9 s on 16 vCPUs (AMD EPYC).", "r²SCAN single point (24 atoms, 120 k-points): 14 s on 16 vCPUs (AMD EPYC).", "Together these used 6.1 vCPU-minutes."]}}